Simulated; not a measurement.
{"formula": "Mg4AuSn", "space_group": "R-3m", "property": "Mössbauer parameters", "of": {"nucleus": "119Sn"}, "method": {"name": "r²SCAN", "program": "dft", "known_error": "In our tests its isomer shifts missed 27 measured ones by 0.12 mm/s on average, and its splittings were typically a quarter off, and too large for tin(II)."}, "notes": ["The parameters are for atoms at rest. Velocities are for the γ ray of 23.87 keV. The splitting has the sign of eQVzz, for the excited level's tabulated quadrupole moment Q of −132 mb (Stone, IAEA, INDC(NDS)-0833, 2021).", "The isomer shift is against CaSnO₃ or SnO₂, from the density at the nucleus by a straight line that is fitted to the measured shifts of 27 sites. How well it ranks similar crystals hasn't been tested.", "Spin–orbit coupling is left out, which can move the gradients at and beside Au and Sn. In our tests it moved some heavy elements' by next to nothing, and Bi's in Bi₂Se₃ by over half."], "values": {"sites": {"Sn": {"isomer_shift_mm_per_s": 1.89, "quadrupole_splitting_mm_per_s": -0.94, "Vzz_1e21_V_per_m2": 11.3, "asymmetry": 0, "Vzz_axis": "along c (towards a neighbouring Mg)"}}}, "structure": {"cell": {"a": 4.648, "c": 22.868}, "sites": [["Mg", "6c", 0, 0, 0.1196], ["Mg", "6c", 0, 0, 0.3697], ["Au", "3a", 0, 0, 0], ["Sn", "3b", 0, 0, 0.5]], "relaxed_in": "r²SCAN", "starting_structure": "a calculated one from the Alexandria database"}, "ground_state": {"method": "r²SCAN", "program": "dft", "energy_above_hull_meV_per_atom": 61, "magnetic_order": "none"}, "notes_on_the_results": {"notes": ["By Löwdin's projections, Sn's valence shell holds 1.75 s and 4.52 p electrons, of which the p orbital along the axis of Vzz holds 1.41 electrons, and the two across it 1.55 each on average. These counts move charge from anions to cations, so they compare only between sites with like neighbours, and to about 0.03 electron. In our tests an imbalance of under 0.2 electron followed the gradient poorly. In a few test crystals an s electron was worth about +3.6 mm/s of shift, and a p electron −0.4.", "The remaining notes are on the crystal's structure and ground state.", "Another structure of this formula, one from Alexandria in space group Pnma, lies 19 meV per atom below the crystal."]}, "run_times": {"this_property": ["r²SCAN single point with electric field gradients (6 atoms, 2,916 k-points): 17 s on 16 vCPUs (Intel Xeon).", "r²SCAN single point with electric field gradients (6 atoms, 1,372 k-points): 12 s on 4 vCPUs (Intel Xeon).", "r²SCAN single point (6 atoms, 784 k-points): 18 s on 4 vCPUs (Intel Xeon).", "Together these used 6.5 vCPU-minutes."]}}